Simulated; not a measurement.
{"series": "The resistance that guests add to the Σ11 (113)[1-10] symmetric tilt boundary of CoSi2 (fluorite)", "what_changes": "the guest", "about": "These values are gathered from the members' own records, and the series may have further members that aren't given here. A pair of members is compared in the methods that have both. The methods disagree on it if two put it in opposite orders, each by more than any stated margin, and it's otherwise too close to tell if one is within that margin. Signs are counted likewise. A percentage is null where the mean size is within the margin. Agreement between methods doesn't show that they're right.", "quantities": [{"quantity": "the added specific resistance at 1.07 guests per nm², in fΩ m²", "methods_and_checks": [{"for": ["Ag in place of Co", "Ag in place of Si", "Al in place of Co", "Al in place of Si", "B as an interstitial", "B in place of Si", "C as an interstitial", "C in place of Si", "Cl in place of Co", "Cl in place of Si", "Cu in place of Co", "Cu in place of Si", "H as an interstitial", "Mg in place of Co", "Mg in place of Si", "Mo in place of Co", "Mo in place of Si", "Ni in place of Co", "Ni in place of Si", "P in place of Co", "P in place of Si", "Ru in place of Co", "Ru in place of Si", "S in place of Co", "S in place of Si", "Si in place of Co", "Sn in place of Co", "Sn in place of Si", "Ta in place of Co", "Ta in place of Si", "Ti in place of Co", "Ti in place of Si", "W in place of Co", "W in place of Si", "Zn in place of Co", "Zn in place of Si"], "about": "Landauer transmission from plane-wave DFT, in r²SCAN, PBEsol and LAK (the meta-GGA of Lebeda, Aschebrock and Kümmel), across one flat, ordered boundary that r²SCAN relaxed from potentials' proposals. The resistance leaves out the perfect crystals' ballistic one. We found no usable measurement of what a known amount of an impurity adds to a boundary's resistance. On elemental metals' clean boundaries this method missed its lab check, as in earlier studies, since real polycrystals resisted up to several times as much. The guests are an ordered array, relaxed from the lowest site that a dilute search found."}, {"for": ["Co in place of Si", "Mn in place of Co", "Mn in place of Si"], "about": "The resistance leaves out the perfect crystals' ballistic one. We found no usable measurement of what a known amount of an impurity adds to a boundary's resistance. On elemental metals' clean boundaries this method missed its lab check, as in earlier studies, since real polycrystals resisted up to several times as much. The guests are an ordered array, relaxed from the lowest site that a dilute search found."}], "members": [{"member": "Ag in place of Co", "note": "The clean boundary has 1.99 fΩ m² in r²SCAN. In r²SCAN and PBEsol and LAK this cell or the clean one lacks the second, refined self-consistent run, so their difference is less sure.", "r²SCAN": 0.3, "PBEsol": 0.29, "LAK": 0.34}, {"member": "Ag in place of Si", "note": "The clean boundary has 1.99 fΩ m² in r²SCAN. In r²SCAN and PBEsol and LAK this cell or the clean one lacks the second, refined self-consistent run, so their difference is less sure.", "r²SCAN": 0.12, "PBEsol": 0.11, "LAK": 0.18}, {"member": "Al in place of Co", "note": "The clean boundary has 1.99 fΩ m² in r²SCAN. In r²SCAN and PBEsol and LAK this cell or the clean one lacks the second, refined self-consistent run, so their difference is less sure.", "r²SCAN": 0.35, "PBEsol": 0.31, "LAK": 0.41}, {"member": "Al in place of Si", "note": "The clean boundary has 1.99 fΩ m² in r²SCAN. In r²SCAN and PBEsol and LAK this cell or the clean one lacks the second, refined self-consistent run, so their difference is less sure.", "r²SCAN": -0.26, "PBEsol": -0.23, "LAK": -0.28}, {"member": "B as an interstitial", "note": "The clean boundary has 1.99 fΩ m² in r²SCAN. In r²SCAN the guest hardly binds to this boundary, if at all, so it wouldn't gather there. Its site lies 0.0 Å from the plane. In r²SCAN and PBEsol and LAK this cell or the clean one lacks the second, refined self-consistent run, so their difference is less sure.", "r²SCAN": 0.43, "PBEsol": 0.41, "LAK": 0.49}, {"member": "B in place of Si", "note": "The clean boundary has 1.99 fΩ m² in r²SCAN. In r²SCAN and PBEsol and LAK this cell or the clean one lacks the second, refined self-consistent run, so their difference is less sure.", "r²SCAN": -0.18, "PBEsol": -0.15, "LAK": -0.2}, {"member": "C as an interstitial", "note": "The clean boundary has 1.99 fΩ m² in r²SCAN. In r²SCAN and PBEsol and LAK this cell or the clean one lacks the second, refined self-consistent run, so their difference is less sure.", "r²SCAN": 0.12, "PBEsol": 0.16, "LAK": 0.09}, {"member": "C in place of Si", "note": "The clean boundary has 1.96 fΩ m² in r²SCAN.", "r²SCAN": 0.08, "PBEsol": 0.08, "LAK": 0.08}, {"member": "Cl in place of Co", "note": "The clean boundary has 1.96 fΩ m² in r²SCAN.", "r²SCAN": 0.24, "PBEsol": 0.27, "LAK": 0.22}, {"member": "Cl in place of Si", "note": "The clean boundary has 1.99 fΩ m² in r²SCAN. In r²SCAN and PBEsol and LAK this cell or the clean one lacks the second, refined self-consistent run, so their difference is less sure.", "r²SCAN": 0.13, "PBEsol": 0.13, "LAK": 0.16}, {"member": "Co in place of Si", "r²SCAN": -0.29, "PBEsol": -0.24, "LDA": -0.24}, {"member": "Cu in place of Co", "note": "The clean boundary has 1.99 fΩ m² in r²SCAN. In r²SCAN the guest hardly binds to this boundary, if at all, so it wouldn't gather there. Its site lies 1.1 Å from the plane. In r²SCAN and PBEsol and LAK this cell or the clean one lacks the second, refined self-consistent run, so their difference is less sure.", "r²SCAN": -0.16, "PBEsol": -0.13, "LAK": -0.18}, {"member": "Cu in place of Si", "note": "The clean boundary has 1.99 fΩ m² in r²SCAN. In r²SCAN and PBEsol and LAK this cell or the clean one lacks the second, refined self-consistent run, so their difference is less sure.", "r²SCAN": -0.23, "PBEsol": -0.19, "LAK": -0.26}, {"member": "H as an interstitial", "note": "The clean boundary has 1.96 fΩ m² in r²SCAN.", "r²SCAN": 0.21, "PBEsol": 0.19, "LAK": 0.22}, {"member": "Mg in place of Co", "note": "The clean boundary has 1.99 fΩ m² in r²SCAN. In r²SCAN and PBEsol and LAK this cell or the clean one lacks the second, refined self-consistent run, so their difference is less sure.", "r²SCAN": -0.05, "PBEsol": -0.02, "LAK": -0.07}, {"member": "Mg in place of Si", "note": "The clean boundary has 1.99 fΩ m² in r²SCAN. In r²SCAN and PBEsol and LAK this cell or the clean one lacks the second, refined self-consistent run, so their difference is less sure.", "r²SCAN": -0.35, "PBEsol": -0.31, "LAK": -0.38}, {"member": "Mn in place of Co", "r²SCAN": -0.14, "PBEsol": 0.02, "LDA": 0.0}, {"member": "Mn in place of Si", "r²SCAN": -0.37, "PBEsol": -0.3, "LDA": -0.29}, {"member": "Mo in place of Co", "note": "The clean boundary has 1.99 fΩ m² in r²SCAN. In r²SCAN and PBEsol and LAK this cell or the clean one lacks the second, refined self-consistent run, so their difference is less sure.", "r²SCAN": -0.13, "PBEsol": -0.12, "LAK": -0.12}, {"member": "Mo in place of Si", "note": "The clean boundary has 1.99 fΩ m² in r²SCAN. In r²SCAN and PBEsol and LAK this cell or the clean one lacks the second, refined self-consistent run, so their difference is less sure.", "r²SCAN": 0.74, "PBEsol": 0.71, "LAK": 0.78}, {"member": "Ni in place of Co", "note": "The clean boundary has 1.99 fΩ m² in r²SCAN. In r²SCAN the guest hardly binds to this boundary, if at all, so it wouldn't gather there. Its site lies 3.6 Å from the plane, inside a grain. In r²SCAN and PBEsol and LAK this cell or the clean one lacks the second, refined self-consistent run, so their difference is less sure.", "r²SCAN": 0.08, "PBEsol": 0.08, "LAK": 0.09}, {"member": "Ni in place of Si", "note": "The clean boundary has 1.99 fΩ m² in r²SCAN. In r²SCAN and PBEsol and LAK this cell or the clean one lacks the second, refined self-consistent run, so their difference is less sure.", "r²SCAN": -0.33, "PBEsol": -0.28, "LAK": -0.36}, {"member": "P in place of Co", "note": "The clean boundary has 1.99 fΩ m² in r²SCAN. In r²SCAN and PBEsol and LAK this cell or the clean one lacks the second, refined self-consistent run, so their difference is less sure.", "r²SCAN": -0.06, "PBEsol": -0.01, "LAK": -0.08}, {"member": "P in place of Si", "note": "The clean boundary has 1.99 fΩ m² in r²SCAN. In r²SCAN and PBEsol and LAK this cell or the clean one lacks the second, refined self-consistent run, so their difference is less sure.", "r²SCAN": 0.15, "PBEsol": 0.14, "LAK": 0.17}, {"member": "Ru in place of Co", "note": "The clean boundary has 1.99 fΩ m² in r²SCAN. In r²SCAN and PBEsol and LAK this cell or the clean one lacks the second, refined self-consistent run, so their difference is less sure.", "r²SCAN": -0.23, "PBEsol": -0.19, "LAK": -0.26}, {"member": "Ru in place of Si", "note": "The clean boundary has 1.99 fΩ m² in r²SCAN. In r²SCAN and PBEsol and LAK this cell or the clean one lacks the second, refined self-consistent run, so their difference is less sure.", "r²SCAN": 0.0, "PBEsol": 0.02, "LAK": -0.01}, {"member": "S in place of Co", "note": "The clean boundary has 1.99 fΩ m² in r²SCAN. In r²SCAN and PBEsol and LAK this cell or the clean one lacks the second, refined self-consistent run, so their difference is less sure.", "r²SCAN": 0.13, "PBEsol": 0.16, "LAK": 0.1}, {"member": "S in place of Si", "note": "The clean boundary has 1.99 fΩ m² in r²SCAN. In r²SCAN and PBEsol and LAK this cell or the clean one lacks the second, refined self-consistent run, so their difference is less sure.", "r²SCAN": 0.36, "PBEsol": 0.32, "LAK": 0.4}, {"member": "Si in place of Co", "note": "The clean boundary has 1.99 fΩ m² in r²SCAN. In r²SCAN the guest hardly binds to this boundary, if at all, so it wouldn't gather there. Its site lies 0.1 Å from the plane. In r²SCAN and PBEsol and LAK this cell or the clean one lacks the second, refined self-consistent run, so their difference is less sure.", "r²SCAN": 0.03, "PBEsol": 0.05, "LAK": 0.02}, {"member": "Sn in place of Co", "note": "The clean boundary has 1.99 fΩ m² in r²SCAN. In r²SCAN and PBEsol and LAK this cell or the clean one lacks the second, refined self-consistent run, so their difference is less sure.", "r²SCAN": 0.53, "PBEsol": 0.47, "LAK": 0.62}, {"member": "Sn in place of Si", "note": "The clean boundary has 1.99 fΩ m² in r²SCAN. In r²SCAN and PBEsol and LAK this cell or the clean one lacks the second, refined self-consistent run, so their difference is less sure.", "r²SCAN": -0.03, "PBEsol": -0.01, "LAK": -0.03}, {"member": "Ta in place of Co", "note": "The clean boundary has 1.99 fΩ m² in r²SCAN. In r²SCAN and PBEsol and LAK this cell or the clean one lacks the second, refined self-consistent run, so their difference is less sure.", "r²SCAN": 0.39, "PBEsol": 0.35, "LAK": 0.43}, {"member": "Ta in place of Si", "note": "The clean boundary has 1.99 fΩ m² in r²SCAN. In r²SCAN and PBEsol and LAK this cell or the clean one lacks the second, refined self-consistent run, so their difference is less sure.", "r²SCAN": 0.49, "PBEsol": 0.47, "LAK": 0.51}, {"member": "Ti in place of Co", "note": "The clean boundary has 1.99 fΩ m² in r²SCAN. In r²SCAN and PBEsol and LAK this cell or the clean one lacks the second, refined self-consistent run, so their difference is less sure.", "r²SCAN": -0.18, "PBEsol": -0.15, "LAK": -0.17}, {"member": "Ti in place of Si", "note": "The clean boundary has 1.99 fΩ m² in r²SCAN. In r²SCAN and PBEsol and LAK this cell or the clean one lacks the second, refined self-consistent run, so their difference is less sure.", "r²SCAN": 0.28, "PBEsol": 0.28, "LAK": 0.29}, {"member": "W in place of Co", "note": "The clean boundary has 1.99 fΩ m² in r²SCAN. In r²SCAN and PBEsol and LAK this cell or the clean one lacks the second, refined self-consistent run, so their difference is less sure.", "r²SCAN": -0.24, "PBEsol": -0.21, "LAK": -0.23}, {"member": "W in place of Si", "note": "The clean boundary has 1.99 fΩ m² in r²SCAN. In r²SCAN and PBEsol and LAK this cell or the clean one lacks the second, refined self-consistent run, so their difference is less sure.", "r²SCAN": 0.74, "PBEsol": 0.7, "LAK": 0.77}, {"member": "Zn in place of Co", "note": "The clean boundary has 1.99 fΩ m² in r²SCAN. In r²SCAN and PBEsol and LAK this cell or the clean one lacks the second, refined self-consistent run, so their difference is less sure.", "r²SCAN": 0.42, "PBEsol": 0.37, "LAK": 0.47}, {"member": "Zn in place of Si", "note": "The clean boundary has 1.99 fΩ m² in r²SCAN. In r²SCAN and PBEsol and LAK this cell or the clean one lacks the second, refined self-consistent run, so their difference is less sure.", "r²SCAN": -0.43, "PBEsol": -0.38, "LAK": -0.47}], "agreement": {"margin": 0.06, "PBEsol against r²SCAN": {"on_each_member's_sign": {"agree": 33, "disagree": 0, "too_close_to_tell": 6}, "on_each_pair's_order": {"agree": 636, "disagree": 0, "too_close_to_tell": 105}, "mean_difference": 0.0131, "mean_absolute_difference_as_percent_of_the_mean_size": 12.9, "mean_absolute_difference_in_changes_between_members_as_percent_of_their_mean_size": 12.5}, "LAK against r²SCAN": {"on_each_member's_sign": {"agree": 31, "disagree": 0, "too_close_to_tell": 5}, "on_each_pair's_order": {"agree": 555, "disagree": 0, "too_close_to_tell": 75}, "mean_difference": 0.00778, "mean_absolute_difference_as_percent_of_the_mean_size": 10.9, "mean_absolute_difference_in_changes_between_members_as_percent_of_their_mean_size": 10.9}, "LDA against r²SCAN": {"on_each_member's_sign": {"agree": 2, "disagree": 0, "too_close_to_tell": 1}, "on_each_pair's_order": {"agree": 2, "disagree": 0, "too_close_to_tell": 1}, "mean_difference": 0.09, "mean_absolute_difference_as_percent_of_the_mean_size": 33.8, "mean_absolute_difference_in_changes_between_members_as_percent_of_their_mean_size": 39.1}}}, {"quantity": "the added specific resistance at 2.13 guests per nm², in fΩ m²", "methods_and_checks": [{"for": ["Ag in place of Co", "Ag in place of Si", "Al in place of Co", "Al in place of Si", "B in place of Si", "C as an interstitial", "C in place of Si", "Cl in place of Co", "Cl in place of Si", "Cu in place of Co", "Cu in place of Si", "H as an interstitial", "Mg in place of Co", "Mg in place of Si", "Mo in place of Co", "Mo in place of Si", "Ni in place of Co", "Ni in place of Si", "P in place of Co", "P in place of Si", "Ru in place of Co", "Ru in place of Si", "S in place of Co", "S in place of Si", "Si in place of Co", "Sn in place of Co", "Sn in place of Si", "Ta in place of Co", "Ta in place of Si", "Ti in place of Co", "Ti in place of Si", "W in place of Co", "W in place of Si", "Zn in place of Co", "Zn in place of Si"], "about": "Landauer transmission from plane-wave DFT, in r²SCAN, PBEsol and LAK (the meta-GGA of Lebeda, Aschebrock and Kümmel), across one flat, ordered boundary that r²SCAN relaxed from potentials' proposals. The resistance leaves out the perfect crystals' ballistic one. We found no usable measurement of what a known amount of an impurity adds to a boundary's resistance. On elemental metals' clean boundaries this method missed its lab check, as in earlier studies, since real polycrystals resisted up to several times as much. The guests are an ordered array, relaxed from the lowest site that a dilute search found."}, {"for": ["Co in place of Si", "Mn in place of Co", "Mn in place of Si"], "about": "The resistance leaves out the perfect crystals' ballistic one. We found no usable measurement of what a known amount of an impurity adds to a boundary's resistance. On elemental metals' clean boundaries this method missed its lab check, as in earlier studies, since real polycrystals resisted up to several times as much. The guests are an ordered array, relaxed from the lowest site that a dilute search found."}], "members": [{"member": "Ag in place of Co", "note": "The clean boundary has 1.99 fΩ m² in r²SCAN. In r²SCAN and PBEsol and LAK this cell or the clean one lacks the second, refined self-consistent run, so their difference is less sure.", "r²SCAN": 0.48, "PBEsol": 0.47, "LAK": 0.5}, {"member": "Ag in place of Si", "note": "The clean boundary has 1.99 fΩ m² in r²SCAN. In r²SCAN and PBEsol and LAK this cell or the clean one lacks the second, refined self-consistent run, so their difference is less sure.", "r²SCAN": -0.15, "PBEsol": -0.11, "LAK": -0.15}, {"member": "Al in place of Co", "note": "The clean boundary has 1.99 fΩ m² in r²SCAN. In r²SCAN and PBEsol and LAK this cell or the clean one lacks the second, refined self-consistent run, so their difference is less sure.", "r²SCAN": 0.32, "PBEsol": 0.31, "LAK": 0.37}, {"member": "Al in place of Si", "note": "The clean boundary has 1.99 fΩ m² in r²SCAN. In r²SCAN and PBEsol and LAK this cell or the clean one lacks the second, refined self-consistent run, so their difference is less sure.", "r²SCAN": -0.44, "PBEsol": -0.39, "LAK": -0.48}, {"member": "B in place of Si", "note": "The clean boundary has 1.99 fΩ m² in r²SCAN. In r²SCAN and PBEsol and LAK this cell or the clean one lacks the second, refined self-consistent run, so their difference is less sure.", "r²SCAN": -0.32, "PBEsol": -0.27, "LAK": -0.35}, {"member": "C as an interstitial", "note": "The clean boundary has 1.99 fΩ m² in r²SCAN. In r²SCAN and PBEsol and LAK this cell or the clean one lacks the second, refined self-consistent run, so their difference is less sure.", "r²SCAN": 0.37, "PBEsol": 0.45, "LAK": 0.3}, {"member": "C in place of Si", "note": "The clean boundary has 1.96 fΩ m² in r²SCAN.", "r²SCAN": 0.14, "PBEsol": 0.16, "LAK": 0.13}, {"member": "Cl in place of Co", "note": "The clean boundary has 1.96 fΩ m² in r²SCAN. From its start at the searched site the grains slid by 0.1 Å, and neighbours' distances changed by up to 0.6 Å. So the boundary has changed its form, and the added resistance includes that.", "r²SCAN": 1.07, "PBEsol": 0.97, "LAK": 1.16}, {"member": "Cl in place of Si", "note": "The clean boundary has 1.99 fΩ m² in r²SCAN. In r²SCAN and PBEsol and LAK this cell or the clean one lacks the second, refined self-consistent run, so their difference is less sure.", "r²SCAN": 0.17, "PBEsol": 0.16, "LAK": 0.2}, {"member": "Co in place of Si", "r²SCAN": -0.45, "PBEsol": -0.37, "LDA": -0.37}, {"member": "Cu in place of Co", "note": "The clean boundary has 1.99 fΩ m² in r²SCAN. In r²SCAN the guest hardly binds to this boundary, if at all, so it wouldn't gather there. Its site lies 1.1 Å from the plane. In r²SCAN and PBEsol and LAK this cell or the clean one lacks the second, refined self-consistent run, so their difference is less sure.", "r²SCAN": -0.27, "PBEsol": -0.22, "LAK": -0.31}, {"member": "Cu in place of Si", "note": "The clean boundary has 1.99 fΩ m² in r²SCAN. In r²SCAN and PBEsol and LAK this cell or the clean one lacks the second, refined self-consistent run, so their difference is less sure.", "r²SCAN": -0.34, "PBEsol": -0.28, "LAK": -0.4}, {"member": "H as an interstitial", "note": "The clean boundary has 1.96 fΩ m² in r²SCAN.", "r²SCAN": 0.47, "PBEsol": 0.42, "LAK": 0.51}, {"member": "Mg in place of Co", "note": "The clean boundary has 1.99 fΩ m² in r²SCAN. In r²SCAN and PBEsol and LAK this cell or the clean one lacks the second, refined self-consistent run, so their difference is less sure.", "r²SCAN": -0.29, "PBEsol": -0.26, "LAK": -0.31}, {"member": "Mg in place of Si", "note": "The clean boundary has 1.99 fΩ m² in r²SCAN. In r²SCAN and PBEsol and LAK this cell or the clean one lacks the second, refined self-consistent run, so their difference is less sure.", "r²SCAN": -0.53, "PBEsol": -0.46, "LAK": -0.57}, {"member": "Mn in place of Co", "r²SCAN": -0.1, "PBEsol": 0.1, "LDA": 0.09}, {"member": "Mn in place of Si", "r²SCAN": -0.52, "PBEsol": -0.41, "LDA": -0.37}, {"member": "Mo in place of Co", "note": "The clean boundary has 1.99 fΩ m² in r²SCAN. In r²SCAN and PBEsol and LAK this cell or the clean one lacks the second, refined self-consistent run, so their difference is less sure.", "r²SCAN": -0.08, "PBEsol": -0.1, "LAK": -0.01}, {"member": "Mo in place of Si", "note": "The clean boundary has 1.99 fΩ m² in r²SCAN. In r²SCAN and PBEsol and LAK this cell or the clean one lacks the second, refined self-consistent run, so their difference is less sure.", "r²SCAN": 2.16, "PBEsol": 2.03, "LAK": 2.27}, {"member": "Ni in place of Co", "note": "The clean boundary has 1.99 fΩ m² in r²SCAN. In r²SCAN the guest hardly binds to this boundary, if at all, so it wouldn't gather there. Its site lies 3.6 Å from the plane, inside a grain. In r²SCAN and PBEsol and LAK this cell or the clean one lacks the second, refined self-consistent run, so their difference is less sure.", "r²SCAN": 0.22, "PBEsol": 0.19, "LAK": 0.24}, {"member": "Ni in place of Si", "note": "The clean boundary has 1.99 fΩ m² in r²SCAN. In r²SCAN and PBEsol and LAK this cell or the clean one lacks the second, refined self-consistent run, so their difference is less sure.", "r²SCAN": -0.5, "PBEsol": -0.42, "LAK": -0.57}, {"member": "P in place of Co", "note": "The clean boundary has 1.99 fΩ m² in r²SCAN. In r²SCAN and PBEsol and LAK this cell or the clean one lacks the second, refined self-consistent run, so their difference is less sure.", "r²SCAN": 0.1, "PBEsol": 0.14, "LAK": 0.08}, {"member": "P in place of Si", "note": "The clean boundary has 1.99 fΩ m² in r²SCAN. In r²SCAN and PBEsol and LAK this cell or the clean one lacks the second, refined self-consistent run, so their difference is less sure.", "r²SCAN": 0.38, "PBEsol": 0.34, "LAK": 0.42}, {"member": "Ru in place of Co", "note": "The clean boundary has 1.99 fΩ m² in r²SCAN. In r²SCAN and PBEsol and LAK this cell or the clean one lacks the second, refined self-consistent run, so their difference is less sure.", "r²SCAN": -0.36, "PBEsol": -0.31, "LAK": -0.39}, {"member": "Ru in place of Si", "note": "The clean boundary has 1.99 fΩ m² in r²SCAN. In r²SCAN and PBEsol and LAK this cell or the clean one lacks the second, refined self-consistent run, so their difference is less sure.", "r²SCAN": -0.03, "PBEsol": -0.01, "LAK": -0.03}, {"member": "S in place of Co", "note": "The clean boundary has 1.99 fΩ m² in r²SCAN. In r²SCAN and PBEsol and LAK this cell or the clean one lacks the second, refined self-consistent run, so their difference is less sure.", "r²SCAN": 0.66, "PBEsol": 0.64, "LAK": 0.68}, {"member": "S in place of Si", "note": "The clean boundary has 1.99 fΩ m² in r²SCAN. In r²SCAN and PBEsol and LAK this cell or the clean one lacks the second, refined self-consistent run, so their difference is less sure.", "r²SCAN": 0.81, "PBEsol": 0.67, "LAK": 0.92}, {"member": "Si in place of Co", "note": "The clean boundary has 1.99 fΩ m² in r²SCAN. In r²SCAN the guest hardly binds to this boundary, if at all, so it wouldn't gather there. Its site lies 0.1 Å from the plane. In r²SCAN and PBEsol and LAK this cell or the clean one lacks the second, refined self-consistent run, so their difference is less sure.", "r²SCAN": 0.06, "PBEsol": 0.08, "LAK": 0.05}, {"member": "Sn in place of Co", "note": "The clean boundary has 1.99 fΩ m² in r²SCAN. In r²SCAN and PBEsol and LAK this cell or the clean one lacks the second, refined self-consistent run, so their difference is less sure.", "r²SCAN": 0.51, "PBEsol": 0.47, "LAK": 0.57}, {"member": "Sn in place of Si", "note": "The clean boundary has 1.99 fΩ m² in r²SCAN. In r²SCAN and PBEsol and LAK this cell or the clean one lacks the second, refined self-consistent run, so their difference is less sure.", "r²SCAN": 0.03, "PBEsol": 0.05, "LAK": 0.04}, {"member": "Ta in place of Co", "note": "The clean boundary has 1.99 fΩ m² in r²SCAN. In r²SCAN and PBEsol and LAK this cell or the clean one lacks the second, refined self-consistent run, so their difference is less sure.", "r²SCAN": 0.5, "PBEsol": 0.43, "LAK": 0.56}, {"member": "Ta in place of Si", "note": "The clean boundary has 1.99 fΩ m² in r²SCAN. In r²SCAN and PBEsol and LAK this cell or the clean one lacks the second, refined self-consistent run, so their difference is less sure.", "r²SCAN": 1.3, "PBEsol": 1.24, "LAK": 1.33}, {"member": "Ti in place of Co", "note": "The clean boundary has 1.99 fΩ m² in r²SCAN. From its start at the searched site the grains slid by 0.2 Å, and neighbours' distances changed by up to 1.0 Å. So the boundary has changed its form, and the added resistance includes that. In r²SCAN and PBEsol and LAK this cell or the clean one lacks the second, refined self-consistent run, so their difference is less sure.", "r²SCAN": 0.24, "PBEsol": 0.2, "LAK": 0.26}, {"member": "Ti in place of Si", "note": "The clean boundary has 1.99 fΩ m² in r²SCAN. In r²SCAN and PBEsol and LAK this cell or the clean one lacks the second, refined self-consistent run, so their difference is less sure.", "r²SCAN": 0.71, "PBEsol": 0.7, "LAK": 0.72}, {"member": "W in place of Co", "note": "The clean boundary has 1.99 fΩ m² in r²SCAN. In r²SCAN and PBEsol and LAK this cell or the clean one lacks the second, refined self-consistent run, so their difference is less sure.", "r²SCAN": -0.16, "PBEsol": -0.14, "LAK": -0.14}, {"member": "W in place of Si", "note": "The clean boundary has 1.99 fΩ m² in r²SCAN. In r²SCAN and PBEsol and LAK this cell or the clean one lacks the second, refined self-consistent run, so their difference is less sure.", "r²SCAN": 2.13, "PBEsol": 2.0, "LAK": 2.23}, {"member": "Zn in place of Co", "note": "The clean boundary has 1.99 fΩ m² in r²SCAN. In r²SCAN and PBEsol and LAK this cell or the clean one lacks the second, refined self-consistent run, so their difference is less sure.", "r²SCAN": 0.56, "PBEsol": 0.49, "LAK": 0.64}, {"member": "Zn in place of Si", "note": "The clean boundary has 1.99 fΩ m² in r²SCAN. In r²SCAN and PBEsol and LAK this cell or the clean one lacks the second, refined self-consistent run, so their difference is less sure.", "r²SCAN": -0.66, "PBEsol": -0.58, "LAK": -0.71}], "agreement": {"margin": 0.06, "PBEsol against r²SCAN": {"on_each_member's_sign": {"agree": 34, "disagree": 1, "too_close_to_tell": 3}, "on_each_pair's_order": {"agree": 638, "disagree": 1, "too_close_to_tell": 64}, "mean_difference": 0.005, "mean_absolute_difference_as_percent_of_the_mean_size": 11.6, "mean_absolute_difference_in_changes_between_members_as_percent_of_their_mean_size": 11.4}, "LAK against r²SCAN": {"on_each_member's_sign": {"agree": 31, "disagree": 0, "too_close_to_tell": 4}, "on_each_pair's_order": {"agree": 557, "disagree": 0, "too_close_to_tell": 38}, "mean_difference": 0.0143, "mean_absolute_difference_as_percent_of_the_mean_size": 8.4, "mean_absolute_difference_in_changes_between_members_as_percent_of_their_mean_size": 8.3}, "LDA against r²SCAN": {"on_each_member's_sign": {"agree": 2, "disagree": 1}, "on_each_pair's_order": {"agree": 2, "disagree": 0, "too_close_to_tell": 1}, "mean_difference": 0.14, "mean_absolute_difference_as_percent_of_the_mean_size": 39.3, "mean_absolute_difference_in_changes_between_members_as_percent_of_their_mean_size": 26.2}}}]}